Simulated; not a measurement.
{"formula": "Tb2O3", "space_group": "Ia-3", "property": "relaxed structure and formation energy", "method": {"name": "r²SCAN", "program": "our DFT code", "known_error": "On compounds of trivalent lanthanides with 4f in the core in our tests, it missed measured volumes by 1.5% and five formation enthalpies by 0.1 eV per atom on average. Its competing phases and elements may have used any of our builds. Put on one zero, their energies agreed within 0.13 meV per atom in nine of ten, but about one magnetic run in fifty ended in another state."}, "notes": ["A learned potential took the relaxation's first steps, and DFT finished it. No distortion of lower symmetry was looked for, except any that an order of spins or orbitals brings, so the crystal may be unstable against one.", "The hull is built from a list of measured and predicted phases of these elements, in the same method. Most of those were relaxed by a learned potential and then loosely by DFT, which in a few left the potential's cell as it was.", "A label such as Tb1 counts that element's sites, in the structure's order.", "Tb is calculated as trivalent, with its 4f electrons held in the core, so their moment and levels are left out. Its PAW file is pslibrary's, regenerated with an added f projector that was set by agreement with VASP.", "Holding 4f in the core leaves false steps in formation energy from one lanthanide to the next. In our tests against measurement, and relative to La₂O₃, the sesquioxides in plain r²SCAN are bound too weakly by 0.4 eV for each Pr, 0.25 for Nd and 0.1 for Sm, and too strongly by up to 0.1 for Tb to Er and 0.2 for Tm. Gd's and Lu's, with 4f in the valence, are 0.15 and 0.2 too weak on that scale. The steps are smaller in alloys. The energy above the hull mostly cancels these steps. A frozen 4f shell overstates the lanthanides' contraction. In our r²SCAN tests against measured cells, insulators' volumes were typically 2% too large with Pr or Nd and 1 to 2% too small with Dy to Tm, against 0.5% too large with Y, La or Lu. Tb's filled 4f level can really lie above the anions' bands, and narrow the gap greatly. Tb₂O₃'s measured optical gap is 3.8 eV (quoted by Gillen et al., arXiv:1208.0503), while in our test HSE06 gave 5.1 with Tb's 4f shell frozen.", "The gap in r²SCAN is usually too narrow, unless a real 4f level lies inside it."], "values": {"formation_energy_eV_per_atom": -3.871, "energy_above_hull_meV_per_atom": 0, "band_gap_eV": 4.45, "gap_is_direct": false, "least_direct_gap_eV": 4.47, "density_g_per_cm3": 7.99, "volume_Å3_per_atom": 15.21, "magnetic_order_without_4f_moments": "none", "dimensions_of_bonding": 3, "is_polar": false, "nearest_neighbours_Å": {"Tb–O": 2.27}, "neighbours": {"Tb1": "6 O at 2.30 Å [TbO₆ octahedron, angles 79 to 101°]", "Tb2": "6 O (2 at 2.27, 2 at 2.28 and 2 at 2.35 Å)", "O": "4 Tb at 2.27 to 2.35 Å"}, "shortest_distances_of_other_pairs_Å": {"Tb–Tb": 3.54}, "lowest_mixture_of_other_formulas": [{"formula": "Tb7O12", "space_group": "R-3", "share_of_atoms": 0.95, "formation_energy_eV_per_atom": -3.438, "structure_is_from": "the Materials Project"}, {"formula": "Tb", "share_of_atoms": 0.05}], "energy_above_that_mixture_meV_per_atom": -605}, "measured": ["Measured at an unlisted temperature: a = 10.710 Å (Bommer, Zeitschrift für anorganische und allgemeine Chemie 241, 273, 1939; COD 1537837). Cells that old were often given in kX units, and so may be 0.2% too short. The relaxed volume is 0.9% smaller. Only the cell is compared, since that entry's coordinates are uncertain.", "The measured enthalpy of formation is −3.866 eV per atom, at 298 K, by solution calorimetry, taken here to be of the form with space group Ia-3 (assessed by Konings et al., Journal of Physical and Chemical Reference Data, 2014).", "The measured band gap is 3.8 eV, at an unstated temperature, by optical measurements, taken here to be of the form with space group Ia-3 (quoted by Gillen et al., arXiv:1208.0503, 2012). The calculation holds the 4f electrons of Tb in the core, and so leaves out their levels, which may set a measured gap.", "The measured bulk modulus is 148 GPa, fitted with a pressure derivative of 2.1, at room temperature, by x-ray diffraction under pressure, on a powder (Ibáñez et al., arXiv:2005.12956, 2020).", "The measured highest Raman-active phonon that isn't an LO mode is 576 cm⁻¹, at room temperature, by Raman scattering, on fragments of single crystals (Ibáñez et al., arXiv:2005.12956, 2020).", "A measured enthalpy of formation is usually for about 298 K, and from the elements in their standard states. It includes zero-point motion and the heat that the compound and its elements take up from 0 K, which a calculated formation energy leaves out.", "A measured gap includes the effects of vibrations and of spin–orbit coupling, which usually narrow it, and an optical one is lower again by the exciton's binding. Where the gap is indirect, a value that isn't said to be direct or indirect may be the lowest direct gap.", "Measured: band gap 3.8 eV (optical edge).", "Measured: band gap 3.8 eV.", "Measured: band gap 3.7 eV.", "Measured: density 7.91 g/cm³ (cubic, 298 K).", "Measured: density 7.91 g/cm³.", "Measured: density 7.87 g/cm³.", "Measured: formation enthalpy -1865.2 kJ/mol, or -3.8663 eV/atom (cubic, 298 K).", "Measured: formation enthalpy -1865.2 kJ/mol (cubic, 298 K).", "Measured: volume 15.36 Å³/atom (diffraction)."], "structure": {"cell": {"a": 10.676}, "sites": [["Tb", "8a", 0, 0, 0], ["Tb", "24d", 0.2822, 0, 0.25], ["O", "48e", 0.0989, 0.141, 0.6294]], "relaxed_in": "r²SCAN", "before_relaxation": {"source": "a calculated one from the Materials Project", "space_group": "Ia-3", "cell": {"a": 10.665}, "sites": [["Tb", "8a", 0, 0, 0], ["Tb", "24d", 0.2818, 0, 0.25], ["O", "48e", 0.099, 0.1413, 0.6291]]}}, "notes_on_the_results": {"notes": ["Through its 6 O, each Tb shares edges with 6 Tb, and corners with 6 Tb (Tb–O–Tb 124 to 126°).", "The formation energy is relative to hcp Tb (taken without spin, though weak 5d moments would lower that metal by about 20 meV per atom in r²SCAN with 4f frozen) and O₂ molecules.", "Only estimates put some other structures of this formula higher, so one may still be lower. They rest partly on a stored DFT result in VASP's r²SCAN+rVV10, shifted by a fit to the scale of our DFT code's r²SCAN, and partly on a structure that a learned potential relaxed, and DFT didn't. The nearest are in space groups C2/m and P-3m1, and are estimated to lie about 25 and 35 meV per atom higher.", "The relaxed crystal is itself among the listed phases, one from the Materials Project, and the Materials Project or the COD lists a sample in its space group.", "No moments survive from a start with parallel spins.", "The band gap is indirect, from a point near k = (0.5, 0, 0) to Γ. At their nearest, the two edges' k-points lie 0.29 Å⁻¹ apart. The least direct gap lies at Γ. Here k is in the reciprocal axes of the conventional cell."]}, "run_times": {"relaxation_and_ground_state": ["The learned potential PET-OMat, first guess at the structure, which DFT may not use (40 atoms): 11 s on 4 vCPUs (AMD EPYC).", "Our DFT code, r²SCAN single point, 2 runs (40 atoms): 11 s (4×4×4 k-mesh) and 12 s (3×3×3 k-mesh, spin-polarised) on 16 vCPUs (AMD EPYC).", "Our DFT code, r²SCAN relaxation (40 atoms, 3×3×3 k-mesh, 6 steps): 10 s on 16 vCPUs (AMD EPYC).", "Our DFT code, r²SCAN single point with band energies, 2 runs (40 atoms, 3×3×3 k-mesh): 12 s (bands at 12 k-points) and 17 s (bands at 26 k-points) on 16 vCPUs (AMD EPYC).", "Together these used 17 vCPU-minutes."]}}